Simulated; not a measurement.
{"formula": "La2RhSi3", "space_group": "P6/mmm", "property": "Bader charges", "method": {"name": "r²SCAN, with Bader's analysis of the density", "program": "our DFT code", "known_error": "In our tests on over 100 crystals, our DFT code's and VASP's mean charges of an element differed by 0.01 e in the median, and by about 0.3 e at most, in perchlorates, where our DFT code's match a calculation with all the electrons."}, "notes": ["Sites are numbered by element in the order of the structure's list, and are given only where an element's atoms differ by 0.05 e or more.", "A Bader charge is not an oxidation state: in a salt it's usually smaller, and in an alloy it also counts how the atoms share the space.", "Our own script averages the atoms' charges, and gives any maximum of the density on a bond between two like atoms of a non-metal or metalloid to those atoms.", "Electrons between the atoms, as in an electride, count as an atom's unless the density has a maximum there."], "values": {"mean_charges_e": {"La": 1.52, "Rh": -1.26, "Si": -0.6}, "charges_of_unlike_sites_e": {"La1": 1.43, "La2": 1.56}, "mean_basin_volumes_Å3": {"La": 21.9, "Rh": 23.9, "Si": 20.8}}, "structure": {"cell": {"a": 8.293, "c": 4.37}, "sites": [["La", "1a", 0, 0, 0], ["La", "3f", 0.5, 0, 0], ["Rh", "2d", "1/3", "2/3", 0.5], ["Si", "6m", 0.1667, 0.3334, 0.5]], "relaxed_in": "r²SCAN", "starting_structure": "a calculated one from the Materials Project"}, "ground_state": {"method": "r²SCAN", "program": "our DFT code", "energy_above_hull_meV_per_atom": 0, "magnetic_order": "none"}, "notes_on_the_results": {"notes": ["The remaining notes are on the crystal's structure and ground state.", "The crystal's relaxation began in space group P6_3/mmc with 24 atoms in the primitive cell, and ended within 0.03 Å of the higher symmetry of space group P6/mmm."]}, "run_times": {"this_property": ["Our DFT code, r²SCAN single point with Bader charges (12 atoms, 396 k-points): 30 s on 4 vCPUs (AMD EPYC)."]}}